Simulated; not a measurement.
{"formula": "SrMg2S3", "space_group": "P-3m1", "property": "Bader charges", "method": {"name": "r²SCAN, with Bader's analysis of the density", "program": "our DFT code", "known_error": "In our tests on over 100 crystals, our DFT code's and VASP's mean charges of an element differed by 0.01 e in the median, and by about 0.3 e at most, in perchlorates, where our DFT code's match a calculation with all the electrons."}, "notes": ["Sites are numbered by element in the order of the structure's list, and are given only where an element's atoms differ by 0.05 e or more.", "A Bader charge is not an oxidation state: in a salt it's usually smaller, and in an alloy it also counts how the atoms share the space.", "Our own script averages the atoms' charges, and gives any maximum of the density on a bond between two like atoms of a non-metal or metalloid to those atoms.", "The remaining notes are on the crystal's structure and ground state.", "The gap in r²SCAN is typically 20 to 30% too narrow, by our tests."], "structure": {"cell": {"a": 3.875, "c": 9.542}, "sites": [["Sr", "1a", 0, 0, 0], ["Mg", "2d", "1/3", "2/3", 0.3461], ["S", "1b", 0, 0, 0.5], ["S", "2d", "1/3", "2/3", 0.8029]], "relaxed_in": "r²SCAN", "starting_structure": "a calculated one from the Open Quantum Materials Database"}, "values": {"mean_charges_e": {"Sr": 1.48, "Mg": 1.71, "S": -1.64}, "charges_of_unlike_sites_e": {"S1": -1.7, "S2": -1.6}, "mean_basin_volumes_Å3": {"Sr": 17.6, "Mg": 6.0, "S": 31.5}}, "ground_state": {"method": "r²SCAN", "program": "our DFT code", "energy_above_hull_meV_per_atom": 76, "magnetic_order": "none"}, "run_times": {"this_property": ["Our DFT code, r²SCAN single point with Bader charges (6 atoms, 400 k-points): 7 s on 4 vCPUs (AMD EPYC)."]}}